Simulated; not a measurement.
{"material": "amorphous Ti₄₃Sr₂₃Mg₂₀Hf₁₄ oxide", "family": "amorphous high-κ oxides", "design": {"base": "Ti", "second": "Sr", "second_percent": 23, "third": "Hf", "third_percent": 14, "fourth": "Mg", "fourth_percent": 20, "nitrogen": 0}, "nominal_atomic_percent": {"Hf": 5.45, "Mg": 7.78, "O": 61.09, "Sr": 8.95, "Ti": 16.73}, "method": "One cell of this glass, which learned potentials quenched from the melt and DFT then relaxed. One cell's values scatter about the glass's. Springs kept the hot anions from pairing. So fast a quench leaves more disorder than a real glass has, and the composition may really crystallise or unmix. VASP then calculated the cells in r²SCAN+rVV10 at one k-point, without spin. A cell counts as relaxed if no force is over 0.15 eV/Å. A learned potential proposes how the ions follow a strain or a field, and directions in which it slides are pinned. That can leave one cell's modulus a fifth too high. The moduli are Voigt's averages, an upper bound. Neighbours are counted within 1.32 times the cation's usual distance to its three nearest anions, and their means are over the cations. The mean bond length averages each kind of bond's median. The formation energy is from the elements' crystals and molecules, whose runs had their own cutoff and k-meshes, with no correction. The electrons' responses are plain r²SCAN's. The spectrum is of independent electrons on a finer mesh, with the empty bands raised by HSE06's shift. Tauc's line is fitted where α is 30,000 to 200,000 per cm, and no gap is given where it ends well below the cells' lowest transitions. The index is at 633 nm, from ε∞ in a finite field, with that spectrum's dispersion.", "check_against_measurements": {"summary": "Against measurements on dense films and bulk glasses of oxides and oxynitrides, this method's mean error, and its root-mean-square error in a change, were: density 1% low and 5% (45 cases); Young's modulus 18% low and 21% (29 cases); index 1% high and 3% (34 cases); dielectric constant κ 3% low and 37% (76 cases); Tauc gap 13% low and 23% (31 cases, and 1 with no value). Over amorphous materials of all sorts, they were 1% high and 2% for 50 bond lengths, and 1% high and 13% for 53 coordination numbers. No formation energy or thermal conductivity was compared.", "properties": {"density": {"bar": "met", "least_change_taken_as_resolved": "12%"}, "Young's modulus": {"bar": "missed, with an error in a change of 21% (23% among films), against a bar of 11% and 64% for predicting no change", "least_change_taken_as_resolved": "26%"}, "refractive index": {"bar": "missed, with an error in a change of 4.1% among films, against a bar of 3.5% and 19% for predicting no change", "least_change_taken_as_resolved": "7%"}, "dielectric constant κ": {"bar": "missed, with an error in a change of 37% (45% among films), against a bar of 15% and 90% for predicting no change", "least_change_taken_as_resolved": "57%"}, "Tauc gap": {"bar": "missed, with an error in a change of 23%, against a bar of 9% and 39% for predicting no change", "least_change_taken_as_resolved": "26%"}, "mean bond length": {"bar": "missed, with an error in a change of 2.7% among films, against a bar of 2% and 22% for predicting no change", "least_change_taken_as_resolved": "4%"}, "mean coordination number": {"bar": "missed, with an error in a change of 13% (15% among films), against a bar of 10% and 69% for predicting no change", "least_change_taken_as_resolved": "17%"}}}, "atoms_in_the_cell": {"Hf": 6, "Mg": 7, "O": 60, "Sr": 9, "Ti": 16}, "density_g_per_cm3": 4.891, "youngs_modulus_gpa": 104.149, "mean_coordination": 5.868, "mean_bond_length_angstrom": 2.174, "formation_energy_ev_per_atom": -3.384, "static_dielectric_constant": 15.737, "refractive_index": 2.007, "tauc_gap_ev": 4.662, "bulk_modulus_gpa": 98.125, "shear_modulus_gpa": 39.358, "electronic_dielectric_constant": 3.88, "hse06_gap_between_levels_at_gamma_ev": 4.42, "failures": [], "structure_from_the_learned_potential": {"cubic_cell_side_angstrom": 10.859, "positions_angstrom": {"Hf": [[3.508, 7.645, 5.387], [1.272, 2.248, 4.902], [7.278, 4.34, 7.309], [5.595, 5.362, 1.27], [4.45, 6.179, 8.594], [8.84, 1.113, 6.04]], "Mg": [[3.741, 8.168, 0.053], [3.267, 10.61, 5.971], [6.391, 0.036, 4.393], [0.672, 1.078, 7.952], [1.831, 5.45, 6.34], [9.654, 4.491, 4.623], [6.312, 1.106, 7.688]], "O": [[2.59, 2.666, 3.182], [6.698, 9.063, 1.157], [7.856, 2.354, 7.224], [10.711, 5.625, 5.915], [7.025, 6.533, 2.692], [9.421, 7.657, 1.169], [7.923, 4.769, 5.528], [7.125, 10.79, 6.275], [4.208, 4.512, 2.64], [4.858, 7.204, 1.462], [9.655, 4.855, 0.626], [10.717, 0.649, 5.058], [0.992, 5.013, 8.14], [6.86, 4.04, 2.22], [9.828, 5.787, 3.076], [4.308, 1.113, 6.898], [7.673, 1.373, 1.35], [6.223, 6.065, 7.671], [2.298, 6.2, 4.279], [5.338, 7.846, 9.602], [10.473, 8.546, 4.615], [3.604, 6.187, 6.772], [7.288, 9.101, 3.856], [8.119, 8.553, 9.475], [9.774, 0.126, 7.631], [0.315, 2.602, 0.955], [9.257, 3.168, 2.971], [4.924, 1.425, 9.25], [5.601, 1.868, 3.469], [3.562, 0.732, 1.759], [3.74, 3.891, 8.41], [4.866, 2.81, 0.696], [4.864, 9.804, 3.41], [9.73, 0.042, 10.609], [2.692, 9.008, 1.526], [7.403, 0.369, 9.256], [2.314, 0.449, 4.393], [9.003, 4.77, 8.331], [10.257, 2.923, 5.957], [2.868, 3.871, 5.385], [4.549, 5.11, 10.386], [6.642, 3.58, 9.329], [5.225, 7.281, 4.474], [0.437, 10.152, 2.601], [2.817, 7.235, 9.347], [5.492, 3.492, 6.448], [2.321, 8.921, 4.28], [8.062, 1.104, 4.117], [1.43, 7.782, 6.826], [2.148, 1.474, 9.486], [3.331, 9.854, 9.736], [0.652, 3.905, 3.834], [4.295, 9.033, 6.508], [9.258, 7.751, 7.175], [2.052, 10.415, 7.551], [1.52, 5.077, 1.722], [10.694, 2.682, 8.771], [7.242, 6.148, 0.133], [1.907, 2.098, 6.771], [0.503, 8.839, 9.403]], "Sr": [[6.891, 8.316, 6.568], [9.85, 6.773, 9.503], [1.219, 0.151, 0.434], [8.842, 10.055, 2.094], [0.816, 7.436, 2.535], [8.809, 2.62, 10.291], [5.73, 0.304, 0.362], [5.823, 4.914, 4.482], [1.708, 3.857, 10.122]], "Ti": [[6.844, 7.895, 10.599], [10.671, 3.942, 1.972], [3.355, 0.479, 8.694], [3.787, 2.984, 6.744], [2.386, 4.648, 3.291], [8.91, 10.293, 9.176], [5.007, 3.251, 9.766], [7.595, 2.398, 2.773], [3.197, 10.106, 2.855], [1.939, 8.678, 8.479], [0.686, 10.038, 4.325], [4.22, 2.402, 2.423], [10.567, 7.431, 6.109], [10.467, 3.995, 7.566], [8.699, 6.143, 1.739], [6.084, 8.126, 2.974]]}}, "structure_relaxed_by_dft": {"cubic_cell_side_angstrom": 10.844, "positions_angstrom": {"Hf": [[3.502, 7.631, 5.371], [1.263, 2.244, 4.898], [7.274, 4.339, 7.32], [5.596, 5.37, 1.279], [4.435, 6.163, 8.589], [8.828, 1.111, 6.039]], "Mg": [[3.733, 8.149, 0.061], [3.271, 10.589, 5.965], [6.384, 0.033, 4.39], [0.677, 1.075, 7.945], [1.836, 5.448, 6.343], [9.634, 4.488, 4.622], [6.302, 1.089, 7.674]], "O": [[2.584, 2.662, 3.197], [6.701, 9.048, 1.143], [7.834, 2.349, 7.223], [10.712, 5.603, 5.907], [7.018, 6.52, 2.673], [9.46, 7.66, 1.161], [7.906, 4.778, 5.53], [7.123, 10.759, 6.274], [4.193, 4.5, 2.626], [4.837, 7.203, 1.482], [9.639, 4.851, 0.62], [10.694, 0.641, 5.06], [0.994, 5.01, 8.142], [6.814, 4.02, 2.246], [9.812, 5.787, 3.078], [4.302, 1.118, 6.875], [7.655, 1.363, 1.35], [6.218, 6.056, 7.684], [2.292, 6.195, 4.279], [5.321, 7.837, 9.589], [10.468, 8.526, 4.598], [3.613, 6.178, 6.753], [7.284, 9.097, 3.845], [8.127, 8.535, 9.451], [9.763, 0.139, 7.632], [0.308, 2.584, 0.956], [9.234, 3.172, 2.967], [4.92, 1.425, 9.223], [5.582, 1.836, 3.456], [3.53, 0.742, 1.748], [3.734, 3.908, 8.401], [4.852, 2.792, 0.686], [4.865, 9.796, 3.37], [9.715, 0.044, 10.59], [2.672, 9.001, 1.509], [7.38, 0.37, 9.26], [2.304, 0.447, 4.396], [9.006, 4.766, 8.319], [10.227, 2.912, 5.938], [2.862, 3.875, 5.379], [4.558, 5.108, 10.381], [6.646, 3.573, 9.335], [5.234, 7.274, 4.474], [0.425, 10.148, 2.588], [2.811, 7.22, 9.342], [5.484, 3.5, 6.461], [2.322, 8.912, 4.265], [8.046, 1.11, 4.121], [1.437, 7.761, 6.811], [2.137, 1.467, 9.48], [3.331, 9.838, 9.729], [0.644, 3.904, 3.824], [4.289, 9.019, 6.504], [9.253, 7.731, 7.156], [2.048, 10.404, 7.533], [1.51, 5.072, 1.713], [10.68, 2.669, 8.762], [7.239, 6.149, 0.133], [1.889, 2.115, 6.768], [0.516, 8.835, 9.394]], "Sr": [[6.887, 8.281, 6.515], [9.861, 6.762, 9.486], [1.216, 0.128, 0.425], [8.833, 10.051, 2.07], [0.826, 7.432, 2.517], [8.8, 2.598, 10.274], [5.709, 0.307, 0.372], [5.789, 4.905, 4.498], [1.703, 3.835, 10.119]], "Ti": [[6.839, 7.889, 10.561], [10.648, 3.931, 1.969], [3.349, 0.475, 8.687], [3.774, 2.983, 6.734], [2.372, 4.641, 3.289], [8.889, 10.281, 9.159], [5.0, 3.25, 9.753], [7.574, 2.392, 2.778], [3.187, 10.098, 2.839], [1.948, 8.665, 8.465], [0.681, 10.027, 4.312], [4.209, 2.408, 2.421], [10.564, 7.41, 6.09], [10.464, 3.983, 7.555], [8.708, 6.155, 1.729], [6.081, 8.114, 2.961]]}}, "run_times": ["melt and quench on the learned potential PET-MAD-S 1.6 (with VASP's single points, to correct its pressure), 6 runs (98 to 103 atoms): 4,905 to 8,143 s each on 4 vCPUs (AMD EPYC).", "r²SCAN+rVV10 relaxation in VASP, 6 runs (98 to 103 atoms): 570 to 2,760 s each on 16 vCPUs (AMD EPYC).", "r²SCAN response to a field in VASP, 4 runs (98 to 103 atoms): 1,419 to 2,105 s each on 16 vCPUs (AMD EPYC, Intel Xeon).", "r²SCAN+rVV10 force constants in VASP, 4 runs (98 to 103 atoms): 874 to 2,634 s each on 16 vCPUs (AMD EPYC).", "r²SCAN+rVV10 elastic constants in VASP, 6 runs (98 to 103 atoms): 998 to 1,639 s each on 16 vCPUs (AMD EPYC, Intel Xeon).", "HSE06 levels in VASP, 4 runs (98 to 103 atoms): 266 to 396 s each on 16 vCPUs (AMD EPYC).", "r²SCAN optical spectrum in VASP, 4 runs (98 to 103 atoms): 779 to 987 s each on 16 vCPUs (AMD EPYC)."]}